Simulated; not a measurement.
{"series": "ZrO2 with n Zn on cation sites and n W on cation sites, in a cell of 32 formula units, stress-free", "what_changes": "the number n", "about": "These values are gathered from the members' own records, and the series may have further members that aren't given here. A pair of members is compared in the methods that have both. The methods disagree on it if two put it in opposite orders, each by more than any stated margin, and it's otherwise too close to tell if one is within that margin. Signs are counted likewise. A percentage is null where the mean size is within the margin. Agreement between methods doesn't show that they're right.", "quantities": [{"quantity": "the monoclinic (P2₁/c) phase's energy over the polar phase's, in meV per formula unit", "methods_and_checks": ["DFT, from structures that the learned potential PET-MAD proposed. Each semilocal functional has its own relaxations, and any other method is a single point on those of r²SCAN+rVV10. The nearest checks against measurements follow, for r²SCAN+rVV10. The tetragonal phase's energy over the monoclinic's at 0 K, against the heats of that change in hot HfO2 and ZrO2: 28% too high on 2 values (mark 30%); the change is 98% off. This missed our marks. Whether the dopants with which one lab found a high remanent polarisation (Y, La, Sr, Ba, Nd, Sm and Er) favour polar over monoclinic HfO2, at 6.25%, more than those with a low one (Al, Ga, In, Mg, Co and Ni): 42 of 42 pairs go the right way. This met our marks. The order within either group wasn't tested. Which way HfO2's phases move with more Y, Sr, Ba, Mg or Ce, against experiment: 5 of 6 go the right way. This met our marks. The wrong one is Mg's."], "members": [{"member": "n = 0 (Zr32O64)", "r²SCAN+rVV10": -34.2, "r²SCAN": -50.4, "PBEsol": -52.7, "LDA": -39.5, "HSE06": -62.7, "RPA@r²SCAN": -39.3}, {"member": "n = 1 (Zr30ZnWO64)", "r²SCAN+rVV10": -31.3, "r²SCAN": -46.3, "PBEsol": -48.9, "LDA": -36.5, "HSE06": -57.2}, {"member": "n = 2 (Zr28Zn2W2O64)", "r²SCAN+rVV10": -28.5, "r²SCAN": -43.6, "PBEsol": -46.2, "LDA": -34.2, "HSE06": -54.7}], "agreement": {"margin": 2.0, "all methods": {"on_each_member's_sign": {"agree": 3, "disagree": 0}, "on_each_pair's_order": {"agree": 3, "disagree": 0}}, "r²SCAN against r²SCAN+rVV10": {"on_each_member's_sign": {"agree": 3, "disagree": 0}, "on_each_pair's_order": {"agree": 3, "disagree": 0}, "mean_difference": -15.4, "mean_absolute_difference_as_percent_of_the_mean_size": 49.3, "mean_absolute_difference_in_changes_between_members_as_percent_of_their_mean_size": 21.1}, "PBEsol against r²SCAN+rVV10": {"on_each_member's_sign": {"agree": 3, "disagree": 0}, "on_each_pair's_order": {"agree": 3, "disagree": 0}, "mean_difference": -17.9, "mean_absolute_difference_as_percent_of_the_mean_size": 57.2, "mean_absolute_difference_in_changes_between_members_as_percent_of_their_mean_size": 15.8}, "LDA against r²SCAN+rVV10": {"on_each_member's_sign": {"agree": 3, "disagree": 0}, "on_each_pair's_order": {"agree": 3, "disagree": 0}, "mean_difference": -5.4, "mean_absolute_difference_as_percent_of_the_mean_size": 17.2, "mean_absolute_difference_in_changes_between_members_as_percent_of_their_mean_size": 8.8}, "HSE06 against r²SCAN+rVV10": {"on_each_member's_sign": {"agree": 3, "disagree": 0}, "on_each_pair's_order": {"agree": 3, "disagree": 0}, "mean_difference": -26.9, "mean_absolute_difference_as_percent_of_the_mean_size": 85.7, "mean_absolute_difference_in_changes_between_members_as_percent_of_their_mean_size": 45.6}}}, {"quantity": "the tetragonal (P4₂/nmc) phase's energy over the polar phase's, in meV per formula unit", "methods_and_checks": ["DFT, from structures that the learned potential PET-MAD proposed. Each semilocal functional has its own relaxations, and any other method is a single point on those of r²SCAN+rVV10. The nearest checks against measurements follow, for r²SCAN+rVV10. The tetragonal phase's energy over the monoclinic's at 0 K, against the heats of that change in hot HfO2 and ZrO2: 28% too high on 2 values (mark 30%); the change is 98% off. This missed our marks. Whether the dopants with which one lab found a high remanent polarisation (Y, La, Sr, Ba, Nd, Sm and Er) favour polar over monoclinic HfO2, at 6.25%, more than those with a low one (Al, Ga, In, Mg, Co and Ni): 42 of 42 pairs go the right way. This met our marks. The order within either group wasn't tested. Which way HfO2's phases move with more Y, Sr, Ba, Mg or Ce, against experiment: 5 of 6 go the right way. This met our marks. The wrong one is Mg's."], "members": [{"member": "n = 0 (Zr32O64)", "r²SCAN+rVV10": 26.8, "r²SCAN": 30.4, "PBEsol": 26.0, "LDA": 10.1, "HSE06": 31.7, "RPA@r²SCAN": 24.3}, {"member": "n = 1 (Zr30ZnWO64)", "r²SCAN+rVV10": 11.6, "r²SCAN": 11.7, "PBEsol": 13.1, "LDA": 2.6, "HSE06": 12.6}, {"member": "n = 2 (Zr28Zn2W2O64)", "r²SCAN+rVV10": 6.3, "r²SCAN": 4.5, "PBEsol": 7.9, "LDA": 2.1, "HSE06": 5.5}], "agreement": {"margin": 2.0, "all methods": {"on_each_member's_sign": {"agree": 3, "disagree": 0}, "on_each_pair's_order": {"agree": 2, "disagree": 0, "too_close_to_tell": 1}}, "r²SCAN against r²SCAN+rVV10": {"on_each_member's_sign": {"agree": 3, "disagree": 0}, "on_each_pair's_order": {"agree": 3, "disagree": 0}, "mean_difference": 0.633, "mean_absolute_difference_as_percent_of_the_mean_size": 12.3, "mean_absolute_difference_in_changes_between_members_as_percent_of_their_mean_size": 26.3}, "PBEsol against r²SCAN+rVV10": {"on_each_member's_sign": {"agree": 3, "disagree": 0}, "on_each_pair's_order": {"agree": 3, "disagree": 0}, "mean_difference": 0.767, "mean_absolute_difference_as_percent_of_the_mean_size": 8.7, "mean_absolute_difference_in_changes_between_members_as_percent_of_their_mean_size": 11.7}, "LDA against r²SCAN+rVV10": {"on_each_member's_sign": {"agree": 3, "disagree": 0}, "on_each_pair's_order": {"agree": 2, "disagree": 0, "too_close_to_tell": 1}, "mean_difference": -9.97, "mean_absolute_difference_as_percent_of_the_mean_size": 66.9, "mean_absolute_difference_in_changes_between_members_as_percent_of_their_mean_size": 61.0}, "HSE06 against r²SCAN+rVV10": {"on_each_member's_sign": {"agree": 3, "disagree": 0}, "on_each_pair's_order": {"agree": 3, "disagree": 0}, "mean_difference": 1.7, "mean_absolute_difference_as_percent_of_the_mean_size": 15.0, "mean_absolute_difference_in_changes_between_members_as_percent_of_their_mean_size": 27.8}}}, {"quantity": "the polar phase's gap, in eV", "methods_and_checks": ["DFT, from structures that the learned potential PET-MAD proposed. Each semilocal functional has its own relaxations, and any other method is a single point on those of r²SCAN+rVV10. The gap counts a defect's level. The nearest checks against measurements follow. The HSE06 gap, against a film of Hf0.5Zr0.5O2: 6% too high on 1 value (mark 10%). This met our marks."], "members": [{"member": "n = 0 (Zr32O64)", "r²SCAN+rVV10": 4.4, "r²SCAN": 4.4, "PBEsol": 3.87, "LDA": 3.9, "HSE06": 5.52, "G₀W₀@r²SCAN": 5.76}, {"member": "n = 1 (Zr30ZnWO64)", "r²SCAN+rVV10": 2.86, "r²SCAN": 2.9, "PBEsol": 2.51, "LDA": 2.46, "HSE06": 3.91}, {"member": "n = 2 (Zr28Zn2W2O64)", "r²SCAN+rVV10": 2.92, "r²SCAN": 2.97, "PBEsol": 2.57, "LDA": 2.53, "HSE06": 4.01}], "agreement": {"margin": 0.03, "all methods": {"on_each_member's_sign": {"agree": 3, "disagree": 0}, "on_each_pair's_order": {"agree": 3, "disagree": 0}}, "r²SCAN against r²SCAN+rVV10": {"on_each_member's_sign": {"agree": 3, "disagree": 0}, "on_each_pair's_order": {"agree": 3, "disagree": 0}, "mean_difference": 0.03, "mean_absolute_difference_as_percent_of_the_mean_size": 0.9, "mean_absolute_difference_in_changes_between_members_as_percent_of_their_mean_size": 3.2}, "PBEsol against r²SCAN+rVV10": {"on_each_member's_sign": {"agree": 3, "disagree": 0}, "on_each_pair's_order": {"agree": 3, "disagree": 0}, "mean_difference": -0.41, "mean_absolute_difference_as_percent_of_the_mean_size": 12.1, "mean_absolute_difference_in_changes_between_members_as_percent_of_their_mean_size": 11.7}, "LDA against r²SCAN+rVV10": {"on_each_member's_sign": {"agree": 3, "disagree": 0}, "on_each_pair's_order": {"agree": 3, "disagree": 0}, "mean_difference": -0.43, "mean_absolute_difference_as_percent_of_the_mean_size": 12.7, "mean_absolute_difference_in_changes_between_members_as_percent_of_their_mean_size": 7.1}, "HSE06 against r²SCAN+rVV10": {"on_each_member's_sign": {"agree": 3, "disagree": 0}, "on_each_pair's_order": {"agree": 3, "disagree": 0}, "mean_difference": 1.09, "mean_absolute_difference_as_percent_of_the_mean_size": 32.0, "mean_absolute_difference_in_changes_between_members_as_percent_of_their_mean_size": 4.5}}}, {"quantity": "the barrier to uniform reversal by the tetragonal structure, in meV per formula unit", "methods_and_checks": ["DFT, from structures that the learned potential PET-MAD proposed. Each semilocal functional has its own relaxations, and any other method is a single point on those of r²SCAN+rVV10. A barrier is its top over the starting state, so it leaves out the larger climb from any lower structure on the way. Barriers have no measured values. The nearest checks against measurements follow, for r²SCAN+rVV10. The steepest slope of a uniform reversal's energy against its polarisation, on the route where it's least, against the coercive fields along c of (111) HfO2 films with Ce, Y or Zr: 7.7 times as large on 5 values (mark 50%). This missed our marks. Films switch by nuclei and moving walls."], "members": [{"member": "n = 0 (Zr32O64)", "r²SCAN+rVV10": 42.2, "r²SCAN": 40.8, "PBEsol": 41.5, "LDA": 39.0, "HSE06": 41.1, "RPA@r²SCAN": 45.6}, {"member": "n = 1 (Zr30ZnWO64)", "r²SCAN+rVV10": 34.6, "r²SCAN": 32.7, "PBEsol": 34.9, "LDA": 31.5, "HSE06": 32.2}, {"member": "n = 2 (Zr28Zn2W2O64)", "r²SCAN+rVV10": 26.0, "r²SCAN": 21.3, "PBEsol": 26.7, "LDA": 27.0, "HSE06": 22.2}], "agreement": {"margin": 2.0, "all methods": {"on_each_member's_sign": {"agree": 3, "disagree": 0}, "on_each_pair's_order": {"agree": 3, "disagree": 0}}, "r²SCAN against r²SCAN+rVV10": {"on_each_member's_sign": {"agree": 3, "disagree": 0}, "on_each_pair's_order": {"agree": 3, "disagree": 0}, "mean_difference": -2.67, "mean_absolute_difference_as_percent_of_the_mean_size": 7.8, "mean_absolute_difference_in_changes_between_members_as_percent_of_their_mean_size": 20.4}, "PBEsol against r²SCAN+rVV10": {"on_each_member's_sign": {"agree": 3, "disagree": 0}, "on_each_pair's_order": {"agree": 3, "disagree": 0}, "mean_difference": 0.1, "mean_absolute_difference_as_percent_of_the_mean_size": 1.7, "mean_absolute_difference_in_changes_between_members_as_percent_of_their_mean_size": 8.6}, "LDA against r²SCAN+rVV10": {"on_each_member's_sign": {"agree": 3, "disagree": 0}, "on_each_pair's_order": {"agree": 3, "disagree": 0}, "mean_difference": -1.77, "mean_absolute_difference_as_percent_of_the_mean_size": 7.1, "mean_absolute_difference_in_changes_between_members_as_percent_of_their_mean_size": 25.9}, "HSE06 against r²SCAN+rVV10": {"on_each_member's_sign": {"agree": 3, "disagree": 0}, "on_each_pair's_order": {"agree": 3, "disagree": 0}, "mean_difference": -2.43, "mean_absolute_difference_as_percent_of_the_mean_size": 7.1, "mean_absolute_difference_in_changes_between_members_as_percent_of_their_mean_size": 16.7}}}, {"quantity": "the barrier to uniform reversal across the cation planes, in meV per formula unit", "methods_and_checks": ["DFT, from structures that the learned potential PET-MAD proposed. Each semilocal functional has its own relaxations, and any other method is a single point on those of r²SCAN+rVV10. A barrier is its top over the starting state, so it leaves out the larger climb from any lower structure on the way. Barriers have no measured values. The nearest checks against measurements follow, for r²SCAN+rVV10. The steepest slope of a uniform reversal's energy against its polarisation, on the route where it's least, against the coercive fields along c of (111) HfO2 films with Ce, Y or Zr: 7.7 times as large on 5 values (mark 50%). This missed our marks. Films switch by nuclei and moving walls."], "members": [{"member": "n = 0 (Zr32O64)", "r²SCAN+rVV10": 129.1, "r²SCAN": 142.4, "PBEsol": 134.8, "LDA": 130.7, "HSE06": 163.8, "RPA@r²SCAN": 144.0}, {"member": "n = 1 (Zr30ZnWO64)", "r²SCAN+rVV10": 126.2, "r²SCAN": 139.2, "PBEsol": 131.4, "LDA": 127.7, "HSE06": 159.8}, {"member": "n = 2 (Zr28Zn2W2O64)", "r²SCAN+rVV10": 112.9, "r²SCAN": 125.3, "PBEsol": 118.5, "LDA": 115.4, "HSE06": 145.2}], "agreement": {"margin": 2.0, "all methods": {"on_each_member's_sign": {"agree": 3, "disagree": 0}, "on_each_pair's_order": {"agree": 3, "disagree": 0}}, "r²SCAN against r²SCAN+rVV10": {"on_each_member's_sign": {"agree": 3, "disagree": 0}, "on_each_pair's_order": {"agree": 3, "disagree": 0}, "mean_difference": 12.9, "mean_absolute_difference_as_percent_of_the_mean_size": 10.5, "mean_absolute_difference_in_changes_between_members_as_percent_of_their_mean_size": 5.6}, "PBEsol against r²SCAN+rVV10": {"on_each_member's_sign": {"agree": 3, "disagree": 0}, "on_each_pair's_order": {"agree": 3, "disagree": 0}, "mean_difference": 5.5, "mean_absolute_difference_as_percent_of_the_mean_size": 4.5, "mean_absolute_difference_in_changes_between_members_as_percent_of_their_mean_size": 3.1}, "LDA against r²SCAN+rVV10": {"on_each_member's_sign": {"agree": 3, "disagree": 0}, "on_each_pair's_order": {"agree": 3, "disagree": 0}, "mean_difference": 1.87, "mean_absolute_difference_as_percent_of_the_mean_size": 1.5, "mean_absolute_difference_in_changes_between_members_as_percent_of_their_mean_size": 6.2}, "HSE06 against r²SCAN+rVV10": {"on_each_member's_sign": {"agree": 3, "disagree": 0}, "on_each_pair's_order": {"agree": 3, "disagree": 0}, "mean_difference": 33.5, "mean_absolute_difference_as_percent_of_the_mean_size": 27.3, "mean_absolute_difference_in_changes_between_members_as_percent_of_their_mean_size": 14.8}}}, {"quantity": "the barrier on the lowest free path found, in meV per formula unit", "methods_and_checks": ["DFT, from structures that the learned potential PET-MAD proposed. Each semilocal functional has its own relaxations, and any other method is a single point on those of r²SCAN+rVV10. A barrier is its top over the starting state, so it leaves out the larger climb from any lower structure on the way. On a free path the rows of atoms needn't reverse in step, so its barrier depends on the cell's size. The main method is r²SCAN+rVV10. The other methods have only the saddle that is highest in the main one. Barriers have no measured values. The nearest checks against measurements follow, for r²SCAN+rVV10. The steepest slope of a uniform reversal's energy against its polarisation, on the route where it's least, against the coercive fields along c of (111) HfO2 films with Ce, Y or Zr: 7.7 times as large on 5 values (mark 50%). This missed our marks. Films switch by nuclei and moving walls."], "members": [{"member": "n = 0 (Zr32O64)", "note": "Its rows are in step at its top.", "r²SCAN+rVV10": 42.2, "r²SCAN": 40.8, "PBEsol": 41.6, "LDA": 38.3, "HSE06": 40.9}, {"member": "n = 1 (Zr30ZnWO64)", "r²SCAN+rVV10": 18.5, "r²SCAN": 15.6, "PBEsol": 19.8, "LDA": 20.1, "HSE06": 14.3}, {"member": "n = 2 (Zr28Zn2W2O64)", "note": "Its own record lists a doubt. On the free path HSE06 has only a point at the r²SCAN+rVV10 top, and is much lower there. Its own top may lie elsewhere on that path and be higher.", "r²SCAN+rVV10": 14.2, "r²SCAN": 4.4, "PBEsol": 15.0, "LDA": 15.7, "HSE06": 7.2}], "agreement": {"margin": 2.0, "all methods": {"on_each_member's_sign": {"agree": 3, "disagree": 0}, "on_each_pair's_order": {"agree": 3, "disagree": 0}}, "r²SCAN against r²SCAN+rVV10": {"on_each_member's_sign": {"agree": 3, "disagree": 0}, "on_each_pair's_order": {"agree": 3, "disagree": 0}, "mean_difference": -4.7, "mean_absolute_difference_as_percent_of_the_mean_size": 18.8, "mean_absolute_difference_in_changes_between_members_as_percent_of_their_mean_size": 30.0}, "PBEsol against r²SCAN+rVV10": {"on_each_member's_sign": {"agree": 3, "disagree": 0}, "on_each_pair's_order": {"agree": 3, "disagree": 0}, "mean_difference": 0.5, "mean_absolute_difference_as_percent_of_the_mean_size": 3.6, "mean_absolute_difference_in_changes_between_members_as_percent_of_their_mean_size": 6.8}, "LDA against r²SCAN+rVV10": {"on_each_member's_sign": {"agree": 3, "disagree": 0}, "on_each_pair's_order": {"agree": 3, "disagree": 0}, "mean_difference": -0.267, "mean_absolute_difference_as_percent_of_the_mean_size": 9.3, "mean_absolute_difference_in_changes_between_members_as_percent_of_their_mean_size": 19.6}, "HSE06 against r²SCAN+rVV10": {"on_each_member's_sign": {"agree": 3, "disagree": 0}, "on_each_pair's_order": {"agree": 3, "disagree": 0}, "mean_difference": -4.17, "mean_absolute_difference_as_percent_of_the_mean_size": 16.7, "mean_absolute_difference_in_changes_between_members_as_percent_of_their_mean_size": 20.4}}}, {"quantity": "the polarisation that reverses by the tetragonal structure, in μC/cm²", "methods_and_checks": ["DFT, from structures that the learned potential PET-MAD proposed. Each semilocal functional has its own relaxations, and any other method is a single point on those of r²SCAN+rVV10. The nearest checks against measurements follow, for r²SCAN+rVV10. The polarisation by the tetragonal route, against spontaneous ones inferred from Y-doped HfO2 films: 12% off on 3 values (mark 20%). This met our marks. That polarisation, against √3 times the remanent one of (111) HfO2 films with Ce, Y or Zr: 2.1 times as large on 5 values (mark 20%); the changes are 46% off; 2 of 2 go the right way. This missed our marks. A remanent value counts only the part of a film that is polar and switches."], "members": [{"member": "n = 0 (Zr32O64)", "r²SCAN+rVV10": 53.7, "r²SCAN": 51.7, "PBEsol": 54.5, "LDA": 56.4}, {"member": "n = 1 (Zr30ZnWO64)", "r²SCAN+rVV10": 52.8, "r²SCAN": 50.0, "PBEsol": 53.4, "LDA": 55.8}, {"member": "n = 2 (Zr28Zn2W2O64)", "r²SCAN+rVV10": 52.2, "r²SCAN": 49.0, "PBEsol": 52.6, "LDA": 55.2}], "agreement": {"margin": 0.3, "all methods": {"on_each_member's_sign": {"agree": 3, "disagree": 0}, "on_each_pair's_order": {"agree": 3, "disagree": 0}}, "r²SCAN against r²SCAN+rVV10": {"on_each_member's_sign": {"agree": 3, "disagree": 0}, "on_each_pair's_order": {"agree": 3, "disagree": 0}, "mean_difference": -2.67, "mean_absolute_difference_as_percent_of_the_mean_size": 5.0, "mean_absolute_difference_in_changes_between_members_as_percent_of_their_mean_size": 80.0}, "PBEsol against r²SCAN+rVV10": {"on_each_member's_sign": {"agree": 3, "disagree": 0}, "on_each_pair's_order": {"agree": 3, "disagree": 0}, "mean_difference": 0.6, "mean_absolute_difference_as_percent_of_the_mean_size": 1.1, "mean_absolute_difference_in_changes_between_members_as_percent_of_their_mean_size": 26.7}, "LDA against r²SCAN+rVV10": {"on_each_member's_sign": {"agree": 3, "disagree": 0}, "on_each_pair's_order": {"agree": 3, "disagree": 0}, "mean_difference": 2.9, "mean_absolute_difference_as_percent_of_the_mean_size": 5.5, "mean_absolute_difference_in_changes_between_members_as_percent_of_their_mean_size": 20.0}}}, {"quantity": "the polarisation that reverses across the cation planes, in μC/cm²", "methods_and_checks": ["DFT, from structures that the learned potential PET-MAD proposed. Each semilocal functional has its own relaxations, and any other method is a single point on those of r²SCAN+rVV10. The nearest checks against measurements follow, for r²SCAN+rVV10. The polarisation by the tetragonal route, against spontaneous ones inferred from Y-doped HfO2 films: 12% off on 3 values (mark 20%). This met our marks. That polarisation, against √3 times the remanent one of (111) HfO2 films with Ce, Y or Zr: 2.1 times as large on 5 values (mark 20%); the changes are 46% off; 2 of 2 go the right way. This missed our marks. A remanent value counts only the part of a film that is polar and switches."], "members": [{"member": "n = 0 (Zr32O64)", "r²SCAN+rVV10": 66.5, "r²SCAN": 67.8, "PBEsol": 66.2, "LDA": 66.1}, {"member": "n = 1 (Zr30ZnWO64)", "r²SCAN+rVV10": 67.9, "r²SCAN": 70.1, "PBEsol": 67.8, "LDA": 67.3}, {"member": "n = 2 (Zr28Zn2W2O64)", "r²SCAN+rVV10": 68.7, "r²SCAN": 71.2, "PBEsol": 68.7, "LDA": 68.2}], "agreement": {"margin": 0.3, "all methods": {"on_each_member's_sign": {"agree": 3, "disagree": 0}, "on_each_pair's_order": {"agree": 3, "disagree": 0}}, "r²SCAN against r²SCAN+rVV10": {"on_each_member's_sign": {"agree": 3, "disagree": 0}, "on_each_pair's_order": {"agree": 3, "disagree": 0}, "mean_difference": 2.0, "mean_absolute_difference_as_percent_of_the_mean_size": 3.0, "mean_absolute_difference_in_changes_between_members_as_percent_of_their_mean_size": 54.5}, "PBEsol against r²SCAN+rVV10": {"on_each_member's_sign": {"agree": 3, "disagree": 0}, "on_each_pair's_order": {"agree": 3, "disagree": 0}, "mean_difference": -0.133, "mean_absolute_difference_as_percent_of_the_mean_size": 0.2, "mean_absolute_difference_in_changes_between_members_as_percent_of_their_mean_size": 13.6}, "LDA against r²SCAN+rVV10": {"on_each_member's_sign": {"agree": 3, "disagree": 0}, "on_each_pair's_order": {"agree": 3, "disagree": 0}, "mean_difference": -0.5, "mean_absolute_difference_as_percent_of_the_mean_size": 0.7, "mean_absolute_difference_in_changes_between_members_as_percent_of_their_mean_size": 9.1}}}]}